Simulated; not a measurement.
{"formula": "CsBr", "space_group": "Fm-3m", "property": "large polarons", "method": {"name": "r²SCAN+rVV10, by Fröhlich's model and Feynman's solution of it, from the band masses, the Born charges and the vibrations at Γ, with the response to a field in r²SCAN", "program": "dft", "known_error": "In our tests on six simple semiconductors and halides, the electrons' coupling lay within 20% of the value that follows from measurements in five (listed by Devreese, arXiv:cond-mat/0004497) and was half of it in CuCl (whose measured phonon we took from memory), and holes, edges of d or f bands and compounds of Pb, Bi or Po weren't tested."}, "notes": ["Spin–orbit coupling is left out. Where an edge is made of the levels of Br, other than s levels, it can change that carrier's mass severalfold, and the other values change with the mass.", "Masses are in electron masses, at the polar phonons' energy from each band edge, and α is the Fröhlich coupling. The model leaves out short-range forces, which can trap a carrier whatever its α.", "The remaining notes are on the crystal's structure and ground state.", "The gap of a halide in r²SCAN+rVV10 is typically 25 to 35% too narrow, by our tests."], "structure": {"cell": {"a": 7.223}, "sites": [["Cs", "4a", 0, 0, 0], ["Br", "4b", 0.5, 0.5, 0.5]], "relaxed_in": "r²SCAN+rVV10", "starting_structure": "a calculated one from the Materials Project"}, "values": {"electron_frohlich_coupling": 3.71, "electron_polaron_binding_meV": 55, "electron_polaron_mass_m_e": 0.87, "hole_frohlich_coupling": null, "hole_polaron_binding_meV": null, "hole_polaron_mass_m_e": null, "mean_longitudinal_polar_phonon_meV": 14}, "ground_state": {"method": "r²SCAN+rVV10", "program": "dft", "energy_above_hull_meV_per_atom": 42, "magnetic_order": "none"}, "notes_on_the_results": {"notes": ["ε∞ is 2.50 and ε₀ is 4.85, and 1/ε∞ − 1/ε₀, as a mean over directions, is 0.194. The longitudinal polar modes that screen most lie at about 14 meV.", "Electrons, at Γ: the conductivity mass is 0.37, and α uses ⟨√m⟩² = 0.37. Summed over the polar modes, α is 3.71, and with a mean phonon of 14 meV the length √(ħ/2mω) is 27.0 Å. The polaron is bound by 54.7 meV, and its mass is 0.87.", "Holes, at Γ: the conductivity mass is 2.4, and α uses ⟨√m⟩² = 3.1, over 3 bands. Summed over the polar modes, α is 10.61, and with a mean phonon of 14 meV the length √(ħ/2mω) is 9.4 Å. The polaron is bound by 207 meV, and its mass is 820. With the band's anisotropy, the coupling is taken to add to the polaron's mass as α = 12.45 would in a round band. The bands' mixing, which is left out, would make the polaron heavier. By direction and band, the masses run from about 0.57 to 15 or more, so one mass stands for them only roughly. The polaron's binding and mass are unsure, since so strongly coupled a carrier may well trap itself and hop, which a large polaron's model doesn't describe. None of these numbers for the holes counts as a value, since in r²SCAN+rVV10 another valley at X, or a flat stretch of the band, lies within 0.05 eV of their edge, and the model leaves that out.", "The remaining notes are on the crystal's structure and ground state.", "The crystal lies 42 meV per atom above another structure of this formula, a measured one (COD 9008788) in space group Pm-3m."]}, "run_times": {"this_property": ["r²SCAN+rVV10 finite-difference Γ-point phonons with their ground state (2 atoms, 5×5×5 k-mesh): 13 s on 4 vCPUs (Intel Xeon).", "r²SCAN DFPT permittivity and Born charges with their ground state (2 atoms, 5×5×5 k-mesh, further k-points of its own for the field's response): 14 s on 4 vCPUs (Intel Xeon).", "r²SCAN+rVV10 single point with band energies, 3 runs (2 atoms, 5×5×5 k-mesh): from 4 s to 8 s (both of those: bands at 3 k-points) on 4 vCPUs (Intel Xeon), summing to 17 s.", "Together these used 2.9 vCPU-minutes."]}}